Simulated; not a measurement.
{"formula": "Ge5Te4S", "space_group": "Imm2", "property": "spontaneous polarisation and its reversal", "method": {"name": "r²SCAN+rVV10, with a search for a non-polar structure from which the Berry phase could be followed, at 0 K", "program": "The DFT code, with our own scripts for that search", "known_error": "In our tests on eight crystals a second program repeated the reference's energy within about 4 meV per atom, but those references all had sound paths to their crystals, and lay less than 200 meV per atom above them."}, "notes": ["The reference was relaxed with its symmetry held, and is given with its own axes, origin and order of sites.", "The search went on to far references, which take a large shear, or a shift of over 1.2 Å for some atom or 0.56 Å as a root mean square.", "The values leave out spin–orbit coupling."], "caution": "The crystal's structure or ground state is in some doubt; see the notes after the results.", "values": {"spontaneous_polarisation_μC_per_cm2": null, "switching_barrier_upper_bound_meV_per_atom": null, "polar_well_depth_upper_bound_meV_per_atom": 31.1, "ideal_switching_field_upper_bound_MV_per_cm": null, "reference_energy_above_the_crystal_meV_per_atom": 31.1, "reference_structure": {"space_group": "I4/mmm", "cell": {"a": 4.139, "c": 29.131}, "sites": [["Ge", "2a", 0, 0, 0], ["Ge", "4e", 0, 0, 0.2021], ["Ge", "4e", 0, 0, 0.4086], ["Te", "4e", 0, 0, 0.0989], ["Te", "4e", 0, 0, 0.3018], ["S", "2b", 0, 0, 0.5]]}}, "structure": {"cell": {"a": 4.07, "b": 29.217, "c": 4.345}, "sites": [["Ge", "2a", 0, 0, 0], ["Ge", "4d", 0, 0.2, 0.0633], ["Ge", "4d", 0, 0.4055, 0.0676], ["Te", "4d", 0, 0.099, 0.1328], ["Te", "4d", 0, 0.3021, 0.1307], ["S", "2b", 0, 0.5, 0.1501]], "relaxed_in": "r²SCAN+rVV10", "starting_structure": "a calculated one from the Alexandria database"}, "ground_state": {"method": "r²SCAN+rVV10", "program": "dft", "energy_above_hull_meV_per_atom": 73, "magnetic_order": "none"}, "notes_on_the_results": {"notes": ["No polarisation or barrier is given. The reference is a non-polar structure halfway to the reversed crystal, but it has no gap, or one under 0.15 eV, in r²SCAN+rVV10 (whose gaps are usually too narrow). Each atom is taken straight to a nearby place of its kind in the reversed copy, so routes on which a group turns far, and most on which layers slide, aren't tried.", "A far one, in space group P2/m, lies 268 meV per atom above the crystal. It gives no polarisation, since it has no gap, or one under 0.15 eV, in r²SCAN+rVV10 (whose gaps are usually too narrow).", "The remaining notes are on the crystal's structure and ground state.", "In r²SCAN+rVV10, a gap as narrow as this crystal's is often half the real one, or less."]}, "run_times": {"this_property": ["r²SCAN+rVV10 relaxation, 6 runs (10 atoms): from 10 s (192 k-points, 5 steps) to 61 s (168 k-points, 19 steps) on 16 vCPUs (AMD EPYC), summing to 3.1 min.", "r²SCAN+rVV10 single point with band energies, 3 runs (10 atoms, 120 k-points): from 7 s (bands at 63 k-points) to 24 s (bands at 538 k-points) on 16 vCPUs (AMD EPYC), summing to 45 s.", "r²SCAN+rVV10 single point with band energies (10 atoms, 120 k-points, bands at 23 k-points): 15 s on 4 vCPUs (AMD EPYC).", "Together these used 63 vCPU-minutes."]}}